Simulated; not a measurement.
{"formula": "PtGe", "space_group": "Pnma", "property": "a calculation that gave no result", "of": {"calculation": "a search for hops in a learned potential", "settings": {"ion": "Ge", "by": "vacancy"}}, "method": {"name": "a search for hops in a learned potential, for the crystal as relaxed in r²SCAN", "program": "UPET 0.3.1, and the DFT code"}, "structure": {"cell": {"a": 5.777, "b": 3.712, "c": 6.125}, "sites": [["Pt", "4c", 0.003, 0.25, 0.1935], ["Ge", "4c", 0.3131, 0.25, 0.9129]], "relaxed_in": "r²SCAN", "starting_structure": "a measured one from the Crystallography Open Database"}, "ground_state": {"method": "r²SCAN", "program": "dft", "energy_above_hull_meV_per_atom": 0, "magnetic_order": "none"}, "notes_on_the_results": {"notes": ["No barrier is given for Ge by vacancies, since the lowest path that was found between Ge's own sites needs a hop of 3.04 Å, while Pt's lie 2.48 Å from them, so that a cycle of jumps through those, which isn't tried, may be lower. So DFT had no sound path to calculate. The search ran in the learned potential PET-MAD, in a supercell of 64 atoms that repeats every 11.2 Å, with the crystal's lattice held. The vacancy and its saddles were then relaxed again in a cell of 256 atoms (16.8 Å), whose energies are given. Energies are counted from the vacancy's lowest form. The lowest hops are one of 3.04 Å, with its saddle at 1.19 eV; one of 3.71 Å along b, at 1.63 eV; one of 3.65 Å, at 1.65 eV; one of 3.51 Å in the ac plane, at 1.79 eV. Of 6 candidate hops, 4 were followed to a saddle. As the potential relaxes them, without DFT, the hops that it followed to a saddle cross the crystal along b at 1.19 eV, which fails a check and may be far off. That figure doesn't count as a value. Every barrier, place, length and energy here, but the perfect crystal's, comes from structures that the learned potential relaxed and DFT didn't. Within one search, any second potential only recalculates the energies, with no atom moved, and its figures aren't given here."]}, "run_times": {"this_calculation": ["The learned potential PET-MAD, relaxations and nudged elastic bands for a vacancy's hops, then single points of the smaller cell in PET-OMat (63 atoms, at least 4 paths, minima and saddles relaxed again with 255 atoms): 3.0 min on 16 vCPUs (Intel Xeon)."]}}